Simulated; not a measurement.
{"formula": "CuNbO3", "space_group": "R-3c", "property": "Bader charges", "method": {"name": "r²SCAN, with Bader's analysis of the density", "program": "our DFT code", "known_error": "In our tests on over 100 crystals, our DFT code's and VASP's mean charges of an element differed by 0.01 e in the median, and by about 0.3 e at most, in perchlorates, where our DFT code's match a calculation with all the electrons."}, "notes": ["A Bader charge is not an oxidation state: in a salt it's usually smaller, and in an alloy it also counts how the atoms share the space.", "Our own script averages the atoms' charges, and gives any maximum of the density on a bond between two like atoms of a non-metal or metalloid to those atoms.", "The remaining notes are on the crystal's structure and ground state.", "r²SCAN binds monovalent Cu in oxides too weakly against divalent Cu and the metal, by about 0.1 eV for each Cu atom in our test against measurement. So it makes Cu₂O unstable against CuO and Cu, though the real one is stable.", "r²SCAN puts Cu's and Ag's filled d levels too high, so such a compound's gap is typically 0.8 to 1.5 eV too narrow, and can close."], "caution": "The crystal's structure or ground state is in some doubt; see the notes after the results.", "structure": {"cell": {"a": 5.179, "c": 14.231}, "sites": [["Cu", "6a", 0, 0, 0.25], ["Nb", "6b", 0, 0, 0], ["O", "18e", 0.3809, 0, 0.25]], "relaxed_in": "r²SCAN", "starting_structure": "a calculated one from the Open Quantum Materials Database"}, "values": {"mean_charges_e": {"Cu": 0.85, "Nb": 2.84, "O": -1.23}, "mean_basin_volumes_Å3": {"Cu": 11.3, "Nb": 9.1, "O": 11.6}}, "ground_state": {"method": "r²SCAN", "program": "our DFT code", "energy_above_hull_meV_per_atom": 81, "magnetic_order": "none"}, "notes_on_the_results": {"notes": ["The remaining notes are on the crystal's structure and ground state.", "Another structure of this formula, a measured one (COD 1530352) in space group C2/m, lies 48 meV per atom below the crystal."]}, "run_times": {"this_property": ["Our DFT code, r²SCAN single point with Bader charges (10 atoms, 7×7×7 k-mesh): 18 s on 4 vCPUs (AMD EPYC)."]}}